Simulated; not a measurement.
{"formula": "V4SiC2", "space_group": "Cmcm", "property": "surface energy and work function", "of": {"face": "(1 3 0)", "termination": "Si, with V at 0.15 Å beneath it as cut"}, "method": {"name": "r²SCAN on a slab", "program": "dft", "known_error": "In our r²SCAN tests, work functions were 0.2 eV too low on average and up to 0.7 (37 faces of 16 crystals), and five elements' mean surface energies within 21% of measurement; compounds' are untested."}, "notes": ["The surface stress is rough: in our test on one face of a metal, it went from 0.8 to 1.9 N/m with the mesh and the thickness.", "The slab is bare and stoichiometric. A learned potential (PET-OMat) chose its cut and starting positions, from which r²SCAN relaxed it. A reconstruction may have been missed, and no other thickness was tried."], "values": {"surface_energy_J_per_m2": 2.0, "work_function_eV": 4.47, "tensile_surface_stress_averaged_over_directions_N_per_m": 3.5, "outer_atoms_move_out_from_slab_middle_A": {"Si": 0.14}}, "structure": {"cell": {"a": 3.036, "b": 9.735, "c": 10.282}, "sites": [["V", "4a", 0, 0, 0], ["V", "4c", 0, 0.4183, 0.25], ["V", "8f", 0, 0.2633, 0.6079], ["Si", "4c", 0, 0.108, 0.25], ["C", "8f", 0, 0.3642, 0.0609]], "relaxed_in": "r²SCAN", "starting_structure": "a calculated one from the Alexandria database", "slab": {"atoms": 70, "thickness_A": 11.1, "surface_cell": {"a": 6.67, "b": 10.28, "gamma": 90.0}}}, "ground_state": {"method": "r²SCAN", "program": "dft", "energy_above_hull_meV_per_atom": 54, "magnetic_order": "none"}, "notes_on_the_results": {"notes": ["The cut breaks 37.9 V–V (2.70 to 3.09 Å), 11.7 V–C (2.02 to 2.11 Å) and 8.8 V–Si (2.39 to 2.45 Å) bonds per nm², for the two new faces together."]}, "run_times": {"this_property": ["The learned potential PET-OMat, first guess at the structure, which DFT may not use (14 atoms): 8 s on 4 vCPUs (Intel Xeon).", "The learned potential PET-OMat, screening and relaxations of candidate slabs, 3 runs (at most 112 atoms): from 43 s (1 face) to 4.8 min (13 faces) on 16 vCPUs, summing to 6.4 min.", "r²SCAN relaxation in a fixed cell, 3 runs (cell with vacuum): from 61 s (70 atoms, 24 k-points, 6 steps) to 4.8 min (98 atoms, 16 k-points, 7 steps) on 16 vCPUs, summing to 7.0 min.", "r²SCAN single point, 3 runs: from 75 s (70 atoms, 54 k-points, cell with vacuum) to 1.9 min (14 atoms, 1,548 k-points) on 16 vCPUs, summing to 4.7 min.", "r²SCAN single point, 2 runs (14 atoms): 50 s (1,386 k-points) and 2.0 min (1,620 k-points) on 4 vCPUs.", "r²SCAN single point (28 atoms, 198 k-points, cell with vacuum): 6 s on one H100 GPU.", "Together these used 5.0 vCPU-hours and 6 s of an H100.", "These runs were for 3 cuts of its faces together."]}}